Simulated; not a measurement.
{"formula": "PdGeTe4", "space_group": "P2/m", "property": "relaxed structure and formation energy", "method": {"name": "r²SCAN+rVV10", "program": "dft", "known_error": "On layered crystals in our tests, it missed measured formation enthalpies by 0.08 eV per atom and volumes by 1.9% on average. Its competing phases and elements may have used any of our builds. Put on one zero, their energies agreed within 0.13 meV per atom in nine of ten, but about one magnetic run in fifty ended in another state."}, "notes": ["A learned potential took the relaxation's first steps, and DFT finished it. No distortion of lower symmetry was looked for, except any that an order of spins or orbitals brings, so the crystal may be unstable against one.", "The values with spin–orbit coupling rest on a further run, with no atom moved. All the others leave it out.", "The hull is built from a list of measured and predicted phases of these elements, in the same method. Most of those were relaxed by a learned potential and then loosely by DFT, which in a few left the potential's cell as it was.", "In our tests the cohesive energies of 22 transition metals missed by 0.4 eV per atom on average, and a compound carries its elements' errors in proportion.", "The states at the Fermi level are averaged over about 0.1 eV.", "A label such as Te1 counts that element's sites, in the structure's order.", "The formation energy is relative to fcc Pd (ferromagnetic in r²SCAN+rVV10, unlike the real metal; the moments lower that metal by about 10 meV per Pd atom), diamond Ge and trigonal Te.", "Our list of phases has no other structure of this formula, so none was compared."], "values": {"formation_energy_eV_per_atom": -0.175, "energy_above_hull_meV_per_atom": 23, "cohesive_energy_eV_per_atom": 3.26, "band_gap_eV": 0.0, "states_at_fermi_level_per_eV_per_atom": 0.42, "unenhanced_sommerfeld_coefficient_mJ_per_K2_per_mol_of_atoms": 0.98, "density_g_per_cm3": 7.47, "volume_Å3_per_atom": 25.53, "magnetic_order": "none", "formation_energy_with_spin_orbit_eV_per_atom": -0.172, "band_gap_with_spin_orbit_eV": 0.0, "states_at_fermi_level_with_spin_orbit_per_eV_per_atom": 0.43, "dimensions_of_bonding": 2, "is_polar": false, "nearest_neighbours_Å": {"Pd–Te": 2.72, "Ge–Te": 2.84}, "neighbours": {"Pd": "6 Te (2 at 2.72 and 4 at 2.74 Å) [PdTe₆ octahedron, angles 83 to 97°]", "Ge": "6 Te (2 at 2.84 and 4 at 2.86 Å) [GeTe₆ octahedron, angles 84 to 96°]", "Te1": "1 Pd at 2.72 Å and 2 Ge at 2.86 Å", "Te2": "2 Pd at 2.74 Å, 1 Ge at 2.84 Å and 3 Te (1 at 3.24 and 2 at 3.31 Å)"}, "lowest_mixture_of_other_formulas": [{"formula": "PdTe2", "space_group": "P-3m1", "share_of_atoms": 0.5, "formation_energy_eV_per_atom": -0.349, "structure_is_from": "the Materials Project"}, {"formula": "GeTe", "space_group": "R-3m", "share_of_atoms": 0.333, "formation_energy_eV_per_atom": -0.069, "structure_is_from": "Alexandria"}, {"formula": "Te", "share_of_atoms": 0.167}], "energy_above_that_mixture_meV_per_atom": 23}, "structure": {"cell": {"a": 5.333, "b": 4.09, "c": 7.023, "beta": 90.07}, "sites": [["Pd", "1a", 0, 0, 0], ["Ge", "1f", 0, 0.5, 0.5], ["Te", "2m", 0.2886, 0, 0.6815], ["Te", "2n", 0.2742, 0.5, 0.1539]], "relaxed_in": "r²SCAN+rVV10", "before_relaxation": {"source": "a calculated one from the Alexandria database", "space_group": "P2/m", "cell": {"a": 5.32, "b": 4.164, "c": 7.125, "beta": 90.36}, "sites": [["Pd", "1a", 0, 0, 0], ["Ge", "1f", 0, 0.5, 0.5], ["Te", "2m", 0.2894, 0, 0.6845], ["Te", "2n", 0.2753, 0.5, 0.1532]]}}, "notes_on_the_results": {"notes": ["Through its 6 Te, Pd shares edges with 2 Pd and 4 Ge. Through its 6 Te, Ge shares edges with 4 Pd and 2 Ge.", "The strongest bonds, judged by their lengths, form layers, and the shortest contact between those is Te–Te at 3.24 Å.", "The relaxed crystal is itself among the listed phases, one from Alexandria.", "No lower state came from starting with parallel spins."]}, "run_times": {"relaxation_and_ground_state": ["The learned potential PET-MAD, first guess at the structure, which DFT may not use (6 atoms): 10 s on 4 vCPUs (AMD EPYC).", "r²SCAN+rVV10 single point, 4 runs (6 atoms): from 10 s (200 k-points, light settings) to 15 s (200 k-points, spin-polarised, light settings) on 4 vCPUs (AMD EPYC), summing to 52 s.", "r²SCAN+rVV10 relaxation, 2 runs (6 atoms): 17 s (240 k-points, 9 steps) and 17 s (560 k-points, 6 steps) on 16 vCPUs (AMD EPYC).", "r²SCAN+rVV10 single point with band energies (6 atoms, 280 k-points, bands at 393 k-points): 12 s on 16 vCPUs (AMD EPYC).", "r²SCAN+rVV10 single point with density of states (6 atoms, 120 k-points, 960-point k-mesh for the density of states): 11 s on 16 vCPUs (AMD EPYC).", "r²SCAN+rVV10+SOC single point with density of states (6 atoms, 120 k-points, 960-point k-mesh for the density of states): 26 s on 16 vCPUs (AMD EPYC).", "Together these used 26 vCPU-minutes."]}}